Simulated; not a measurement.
{"formula": "Cr2GaC", "space_group": "P6_3/mmc", "property": "phonon-limited electrical resistivity", "method": {"name": "An attempt at harmonic phonons and their coupling to the electrons by linear response in r²SCAN, without spin–orbit coupling, and then at the Boltzmann equation, whose result our own script scales to the converged plasma energy", "program": "dft", "known_error": "In our tests it gave 0.35 to 1.6 times the measured resistivities of 37 compounds, and typically 0.85 times."}, "notes": ["Spin fluctuations are left out, and if they are strong here they would add to the resistivity.", "The remaining notes are on the crystal's structure and ground state.", "r²SCAN can give a metal moments that are too large, or that the real one lacks, and can choose the wrong order."], "caution": "Some of these results are doubtful; see the notes after them.", "values": {"resistivity_300K_microohm_cm": null}, "structure": {"cell": {"a": 2.963, "c": 12.474}, "sites": [["Cr", "4f", "1/3", "2/3", 0.5834], ["Ga", "2c", "1/3", "2/3", 0.25], ["C", "2a", 0, 0, 0]], "relaxed_in": "r²SCAN", "starting_structure": "a calculated one from the Materials Project"}, "ground_state": {"method": "r²SCAN", "program": "dft", "energy_above_hull_meV_per_atom": 0, "magnetic_order": "antiferromagnetic"}, "notes_on_the_results": {"notes": ["No value is given. The ground state has moments, which a run in PBEsol didn't keep, and this calculation is of the crystal without them.", "The run's numbers follow all the same. They may be far off.", "The DFT code relaxed the crystal again in r²SCAN, where its volume is 8.2% smaller and its cell's proportions change by 4%. Linear response gave its harmonic phonons and their coupling to the electrons, on a mesh that stands for a supercell 11 Å wide. The electrons' smearing of 0.4 eV, with which the phonons were calculated, can hide a weak charge-density wave.", "By the Boltzmann equation, phonons give a perfect crystal 20.2 μΩ cm at 300 K, as the inverse of its mean conductivity. It is 15.2 in the plane of a and b, and 61.1 along c.", "Carriers, in r²SCAN: a plasma energy of 3.73 eV, 0.63 states per eV per atom at the Fermi level, and a root mean square speed of 0.30 × 10⁶ m/s. The plasma energy is a root mean square over directions. It is 4.30 in the plane of a and b, and 2.16 along c.", "Scattering: λ = 0.23, and λ_tr = 0.25 with each collision counted by how much it turns the current. Half of λ_tr comes from phonons under 29.8 meV. The lifetime, by Drude's formula, is 17.4 fs.", "In μΩ cm, the resistivity is 1207 λ_tr over the square of the plasma energy in eV, times 0.84 for how fully 300 K excites the phonons, and times 1.12 for the rest: the current favours the states that scatter least, and the bands change within kT of the Fermi level. With only the temperature and the phonons' excitation changed, as in Ziman's formula, it rises by 0.431% per K at 300 K, and falls to 1.7 μΩ cm at 77 K, where that formula errs high. Half of the resistivity at 77 K comes from phonons under 21.2 meV.", "The mean free path, weighted by the current, is 5.72 nm. A square wire 8 nm wide along a, the best of three directions at right angles, would have 23.1 μΩ cm, if its walls scatter every electron diffusely. Wires in other directions may differ: in our two tests on cubic metals, they gave up to 7% more in NiAl, and about twice as much in ReO₃.", "By Drude's formula, the resistivity is scaled from the plasma energy on the Fermi surface's mesh to the converged one. The mean free path isn't scaled, and its change with the mesh isn't given. With an eighth of the points on the mesh for the Fermi surface, the resistivity comes out 4% higher, and changes by up to 4% along single directions, and the wire's differs by 3%. The full mesh's density of states is within 3% of the converged one. The phonons' own mesh wasn't refined. The phonons were calculated directly at only some of the wavevectors that would double the primitive cell, so an instability there could be missed. They are only interpolated at q = (0, 0, 0.5) and q = (0.5, 0, 0.5) in the reciprocal axes of the cell that is given."]}, "run_times": {"this_property": ["r²SCAN single point, 2 runs (8 atoms): 4 s (128 k-points) and 7 s (1,156 k-points) on 4 vCPUs (AMD EPYC).", "r²SCAN relaxation (8 atoms, 507 k-points, 8 steps): 10 s on 4 vCPUs (AMD EPYC).", "r²SCAN DFPT electron–phonon coupling with its ground state, Boltzmann resistivity and Eliashberg equations (8 atoms, 432 k-points, 16-point q-mesh, 8,192-point fine k- and q-mesh): 39 min on 60 vCPUs (Intel Xeon).", "Together these used 39 vCPU-hours."]}}